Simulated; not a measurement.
{"formula": "Sc3In", "space_group": "P6_3/mmc", "property": "sound speeds, the Debye temperature, and rough estimates of the thermal conductivity", "method": {"name": "Christoffel's equation for sound, starting from the crystal as relaxed in vdW-DF3-opt2", "program": "VASP 6.6.1", "run_in": "vdW-DF3-opt2", "by_quantity": ["Debye temperature, longitudinal speed of sound, transverse speed of sound: vdW-DF3-opt2, from the elastic constants"], "in_general": "The elastic constants, from strained cells in the ground state's own method, give the speeds and the Debye temperature. Cahill's model gives the conductivity of a glass, and Slack's formula a rough one for the crystal, with no scattering calculated and the anharmonicity guessed from Poisson's ratio. In our test on 51 measured crystals, with r²SCAN's elastic constants, Slack's was typically off by a factor of 2.6, either way. The ground state's own program gives the stresses. Our own scripts fit the elastic constants to them, and apply the published formulas."}, "structure": {"cell": {"a": 6.346, "c": 5.165}, "sites": [["Sc", "6h", 0.8315, 0.663, 0.25], ["In", "2c", "1/3", "2/3", 0.25]], "relaxed_in": "vdW-DF3-opt2", "starting_structure": "a measured one from the Crystallography Open Database"}, "values": {"longitudinal_sound_speed_of_a_polycrystal_in_km/s": 5.13, "shear_sound_speed_of_a_polycrystal_in_km/s": 2.96, "Debye_mean_of_the_sound_speeds_in_km/s": 3.29, "highest_sound_speed_in_any_direction_in_km/s": 5.21, "lowest_sound_speed_in_any_direction_in_km/s": 2.84, "acoustic_impedance_of_a_polycrystal_in_MRayl": 23.6, "Debye_temperature_from_the_elastic_constants_in_K": 346, "least_lattice_thermal_conductivity_at_300_K_by_Cahill's_model_in_W/(m_K)": 0.71, "lattice_thermal_conductivity_at_300_K_by_Slack's_formula_in_W/(m_K)": null}, "notes_on_the_results": {"notes": ["Sound, from the elastic constants by VASP's vdW-DF3-opt2: in a polycrystal 5.13 km/s lengthwise and 2.96 in shear, from a bulk modulus of 67.2 GPa, a shear modulus of 40.4 GPa and a density of 4.60 g/cm³. Its acoustic impedance is 23.6 MRayl.", "The three waves' speeds in km/s are 5.04, 3.09 and 2.84 along a; 5.17, 3.09 and 3.09 along c. Over all directions they range from 2.84 to 5.21.", "Debye temperature: 346 K, from a mean speed of 3.29 km/s, which is over the single crystal's directions and weights the slowest waves most.", "Cahill's model gives 0.71 W/(m K) at 300 K for the conductivity that its lattice would have as a glass, which is roughly the least that it could have.", "In vdW-DF3-opt2 it is a metal, whose electrons carry and scatter heat, so Slack's estimate is left out."]}, "run_times": {"this_calculation": ["The learned potential PET-OMat, finite-difference Hessian to precondition DFT's relaxation, 5 runs (8 atoms): 8 to 10 s each on 4 vCPUs (Intel Xeon), summing to 46 s.", "VASP, vdW-DF3-opt2 relaxation in a fixed cell for the elastic constants, 5 runs (8 atoms, 1,573 k-points, spin-polarised): from 8.0 min (2 steps) to 89 min (3 steps) on 16 vCPUs, summing to 3.1 h.", "Together these used 50 vCPU-hours."]}}